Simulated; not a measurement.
{"formula": "Ba5Nb4O15", "space_group": "P-3m1", "property": "the electronic and static permittivities, Born charges and optical vibrations at Γ", "method": {"name": "a repeat of the dielectric response, starting from the crystal as relaxed in r²SCAN", "program": "VASP 6.6.1", "run_in": "r²SCAN", "the_first_calculation_was_run_in": "r²SCAN", "as_run": ["VASP calculated the response to a field from finite fields, and the vibrations at Γ from displacements in r²SCAN, for the crystal as our DFT code relaxed it."], "by_quantity": ["birefringence: r²SCAN, of the electrons alone, at long wavelengths; in size", "refractive index: r²SCAN, of the electrons alone, at long wavelengths"], "the_first_calculation_in_general": "Perturbation theory gives the electronic permittivity and, except in most magnets, the Born charges. Where it can't take the ground state's functional, another stands in. Harmonic vibrations give the ions' part. Against measurements, r²SCAN's electronic permittivity was typically 5% off (HSE06's 2%), at worst 31% high or 66% low, and the top frequency 3%. Across 120 crystals, r²SCAN's static permittivity was typically 4% off below 20, and 21% above. Our DFT code gives the electrons' response and force constants. A repeat uses VASP. Our own scripts take slopes where runs give only forces or Berry phases, impose symmetry and sum rules, find the modes, and apply Gonze and Lee's formulas.", "caveats": ["VASP's response to a field is on a fixed k-mesh, and unlike our DFT code's has no test of its own error."]}, "notes": ["VASP calculated the response to a field from finite fields, and the vibrations at Γ from displacements in r²SCAN, for the crystal as our DFT code relaxed it.", "VASP's response to a field is on a fixed k-mesh, and unlike our DFT code's has no test of its own error. We set its finite fields up to 2.5 times as strong as those from which VASP warns of tunnelling."], "values": {"electronic_permittivity": 4.61, "static_permittivity": 69.1, "refractive_index": 2.148, "birefringence": 0.128, "lowest_optical_vibration_at_Γ_in_cm⁻¹": 66, "highest_vibration_at_Γ_without_the_longitudinal_shift_in_cm⁻¹": 850, "highest_vibration_at_Γ_with_the_longitudinal_shift_in_cm⁻¹": 856}, "structure": {"cell": {"a": 5.811, "c": 11.821}, "sites": [["Ba", "1a", 0, 0, 0], ["Ba", "2d", "1/3", "2/3", 0.2083], ["Ba", "2d", "1/3", "2/3", 0.5708], ["Nb", "2c", 0, 0, 0.317], ["Nb", "2d", "1/3", "2/3", 0.8948], ["O", "3e", 0.5, 0, 0], ["O", "6i", 0.1634, 0.8366, 0.3871], ["O", "6i", 0.1696, 0.8304, 0.8082]], "relaxed_in": "r²SCAN", "starting_structure": "a measured one from the Crystallography Open Database"}, "notes_on_the_results": {"notes": ["Electronic permittivity ε∞, with the ions held: 4.80 in the plane of a and b and 4.25 along c, with a mean of 4.61. Well below the gap and above the vibrations, the mean gives a refractive index of 2.148, and the birefringence is 0.128, with the lower index for a field along c.", "Born charges in e, as means over directions, with their range over an element's sites: Ba +2.62 to +3.12, Nb +5.75 to +7.14, O −2.98 to −2.41.", "Static permittivity, with the ions free and the cell held: 92.8 in the plane of a and b and 21.8 along c, with a mean of 69.1. Of the 64.5 that the ions add to the mean, 18.1 comes from the vibration at 112 cm⁻¹ (kinetic energy 61% Ba and 37% O), 17.7 from that at 66 cm⁻¹ (72% Ba and 19% O) and 15.9 from that at 109 cm⁻¹ (52% Ba and 42% O). The polar vibrations' mean frequency, weighted by what each adds and taken over inverse squares, is 94 cm⁻¹.", "Optical vibrations at Γ, without the longitudinal shift, run from 66 to 850 cm⁻¹, and number 69. The lowest one's kinetic energy is 72% Ba and 19% O, and the highest one's 95% O. With the field that a long polar wave brings, the highest frequency in any direction is 856 cm⁻¹."]}, "run_times": {"this_calculation": ["VASP, r²SCAN finite-field permittivity and Born charges with their ground state (24 atoms, 32 k-points): 6.5 h on 16 vCPUs (AMD EPYC).", "VASP, r²SCAN forces in one displaced cell for Γ phonons, 19 runs (24 atoms, 144 k-points): 8.6 to 54 min each on 16 vCPUs (AMD EPYC), summing to 7.1 h.", "Together these used 217 vCPU-hours."]}}